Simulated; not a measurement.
{"formula": "ZnInAlO4", "space_group": "Cmcm", "property": "point defect", "of": {"defect": "In on Zn's site"}, "method": {"name": "DD-RSH-CAM supercell at one k-point, with the atoms held where r²SCAN left them after a search in PBEsol, and corrected for its size", "program": "VASP 6.6.1, with our DFT code for the band gap and the permittivities, and pydefect 0.10.1 for the correction", "known_error": "This sort of defect wasn't checked systematically, but donors' levels deeper than 0.1 eV were 0.4 eV from measured ones on average, and anion vacancies' 0.2 eV."}, "notes": ["Charges from +1 to −1 were calculated, in a supercell of 84 atoms whose images lie 9.7 Å apart. There, at one mean-value k-point, away from Γ, VASP relaxed ten defect structures with PBEsol, and then, with r²SCAN, the best at each charge that the defect held. A relaxation stops, often at its first step in the second functional, once it is predicted to gain under 4 meV more in the first or 8 meV in the second, and that gain is counted. One that runs out of steps may have up to 50 meV left. The size correction (after Kumagai and Oba) uses a static permittivity of 8.0 to 18.5 by axis.", "Only the nearest neighbours are listed, so longer bonds may be left out.", "The remaining notes are on the crystal's structure and ground state.", "The gap of an oxide of Zn, Cd, In or tetravalent Sn in r²SCAN is often half the real one."], "caution": "Some of these results are doubtful; see the notes after them.", "values": {"host_band_gap_eV": 4.89, "stable_charges": [1, 0], "transition_levels": [{"charges": "+1/0", "above_valence_band_eV": 4.85, "below_conduction_band_eV": 0.03, "kind": "shallow donor"}]}, "structure": {"cell": {"a": 5.771, "b": 8.797, "c": 6.348}, "sites": [["Zn", "4c", 0, 0.3353, 0.25], ["In", "4a", 0, 0, 0], ["Al", "4c", 0, 0.6494, 0.25], ["O", "8f", 0, 0.2409, 0.5213], ["O", "8g", 0.2355, 0.5143, 0.25]], "relaxed_in": "r²SCAN", "starting_structure": "a calculated one from the Alexandria database"}, "ground_state": {"method": "r²SCAN", "program": "our DFT code", "energy_above_hull_meV_per_atom": 92, "magnetic_order": "none"}, "notes_on_the_results": {"notes": ["VASP then ran DD-RSH-CAM on three of the defect's structures and on the perfect cell, with the atoms held. Those are the states that were stable in r²SCAN or might become so, and the hybrid hasn't tested any other charge. The valence-band top is the perfect cell's highest level, moved by r²SCAN's step from its k-point to the true top, and the gap of 4.9 eV is DD-RSH-CAM's by our DFT code. DD-RSH-CAM's share of exact exchange falls from 100% at short range to 27% at long range, which is the inverse of the crystal's electronic permittivity, and is half way between at 0.3 Å.", "As the Fermi level rises through the gap, the defect's charge goes from +1 to 0. (+1/0) is shallow: no deeper state of its electron was found, and a hydrogen-like model with a calculated band mass of 0.29 free-electron masses binds it by roughly 0.034 eV. No negative state was found to be stable in the gap (though the crossing (+1/−1) lies only 0.16 eV inside the conduction band).", "Counting from the valence-band top, the study from r²SCAN's energies, in HSE06's gap of 3.3 eV, has (+1/0) shallow, about 0.034 eV from the conduction-band bottom by a hydrogen-like model.", "At a charge of +1, it has 4 O at 1.99 to 2.14 Å, where Zn had 4 O at 1.91 to 2.08 Å.", "At a charge of −1 the extra electrons spread widely from each of the search's usual starting structures that settled in PBEsol, whose conduction band lies too low. So four distorted starting structures were relaxed again at a k-point where that band lies 0.95 eV higher. None gave a settled structure with those electrons localised in the gap. A DX centre isn't ruled out.", "A shallow level's depth isn't the hybrid's own, since the model takes its mass and permittivity from the study in r²SCAN. In our tests on nine oxides of Zn, Cd or main-group metals, DD-RSH-CAM's gap was always wider than the measured one, by 0.7 eV on average. So this gap may be too wide, and levels may lie nearer one edge or both than is given."]}, "run_times": {"this_property": ["Our DFT code, r²SCAN DFPT permittivity and Born charges with their ground state (14 atoms, 90 k-points, further k-points of its own for the field's response): 35 s on 4 vCPUs (AMD EPYC 9R45).", "Our DFT code, RPA@r²SCAN dielectric matrix at one q-point with its ground state (14 atoms, 4 k-points, 672 empty bands, 150 eV screening cutoff): 12 s on 16 vCPUs (AMD EPYC).", "Our DFT code, DD-RSH-CAM single point (14 atoms, 64 k-points): 33 s on 16 vCPUs (AMD EPYC).", "Our DFT code, r²SCAN single point (14 atoms, 60 k-points): 17 s on 4 vCPUs (Intel Xeon).", "Our DFT code, HSE06 single point (14 atoms, 64 k-points): 25 s on 16 vCPUs (AMD EPYC).", "Our DFT code, r²SCAN single point with band energies (14 atoms, 180 k-points, bands at 4 k-points): 10 s on 4 vCPUs (Intel Xeon 6975P-C).", "Our DFT code, r²SCAN DFPT Γ-point phonons, permittivity and Born charges with their ground state (14 atoms, 90 k-points, further k-points of its own for the field's response): 3.3 min on 4 vCPUs (Intel Xeon Platinum 8375C).", "pydefect, finite-size charge corrections, 15 runs: 2 to 3 s each on 4 vCPUs, summing to 36 s.", "Its runs, timed or not, include those on the perfect crystal, and the semilocal search for the defect's structures."]}}